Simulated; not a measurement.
{"what": "Modifying a surface, as before an etch: added HCl, on bare GaN(10-10)", "coverage": "1 HCl molecule in the cell, which is 1.0 per nm², or 1/6 for each (1×1) cell of the unreconstructed face", "series": "The coverage changes, through 1, 2, 3, 4, 6 and 9 in the cell.", "method": "Plane-wave PAW DFT in our DFT code, with a smooth cutoff centred on 570 eV, a Γ-centred 2×2 mesh, a dipole correction, and Gaussian smearing of 0.02 eV, extrapolated to zero. Slabs and gases were relaxed in r²SCAN+rVV10. RPBE, rev-vdW-DF2 and HSE06 are single points on the r²SCAN+rVV10 structures and lattice, and of those only rev-vdW-DF2 has dispersion. The cell keeps the untreated lattice, so a modified layer can be strained. Energies have no zero-point, thermal or spin–orbit terms, and none is a barrier. Each slab's energy had a search for lower electronic states, spin-polarised ones included (a lighter one in HSE06). Each gas is the lowest of a few shapes, in each functional's own lowest spin, which needn't be the measured ground state.", "starting_surface": "Ga₄₈N₄₈, over 98.6 Å². The slab was cut from the bulk crystal, with 4 bilayers and a bare, relaxed back. The lowest 2 are held.", "search": "Basin hopping with short anneals, on the learned potentials PET-MAD-XS and PET-MAD-S (1.6), which have no spin, tried 5,689 structures, with the added atoms on the surface, in its bonds and beneath it. The lowest structures on like materials and with other added elements were also tried here, first on a learned potential. The surface's own atoms could move, but none was added or lost. A structure didn't count if a molecule had come off (but for a hydride that hydrogen bonds hold), if two like added atoms had bonded, if one lay among the held atoms, or if it stood over 6 Å above the starting top. DFT calculated 5 of them and relaxed 3, with PET-MAD-S choosing the optimiser's steps. The lowest in this cell needn't be the real surface's form, nor one that it can reach.", "known_errors": "This surface's values haven't been checked against measurements. On elemental metals, r²SCAN+rVV10 overbound 14 measured adatoms by a mean 12% of their bonds (0.41 eV), and RPBE erred by 5%. Against nine measured enthalpies of reactions among main-group gases, the bare electronic energies were off by a mean 2% (0.16 eV) in r²SCAN+rVV10, 8% in RPBE, 5% in rev-vdW-DF2 and 2% in HSE06. Against four of tungsten's fluorides, which also lack spin–orbit coupling, r²SCAN+rVV10 overbound by a mean 7% (0.9 eV). Removal energies haven't been checked against measurements, and aren't etch rates. They can jump by several eV between coverages, with how well the hole heals. Of about 1,600 whose remaining atoms another calculation also reached, a fifth were over 10% lower with the rest in its lowest known form. RPBE's removal energies can be far below the others'. In one test each on Si, TiN and HfO₂, relaxing the slabs in RPBE at its own volume raised them by 1, 5 and 19% (up to 0.65 eV), which closed under a fifth of that difference. A second search, twice as hard and from another seed, ended over 0.05 eV a cell above or below the first in 3 of 78 plain overlayers, and in 33 of 76 rebuilt layers. Those 33 differed by a median 3% of the mean reaction energy (0.04 eV), and four by over 10%. On the same structures and one k-point, VASP differed from our DFT code by a mean 0.7% in both 173 reaction energies (0.01 eV) and 100 removal energies (0.03 eV).", "lowest_structure_in_r²SCAN+rVV10": "The added atoms lie on the surface, and break none of its back bonds. Still whole: 0 of the 1 HCl.", "reaction_energies_eV (negative is downhill)": [{"reaction": "HCl(g) → HCl(surface, split or whole)", "mean_from_the_starting_surface": {"r²SCAN+rVV10": -3.15, "RPBE": -2.5, "rev-vdW-DF2": -2.87, "HSE06": -2.95}, "methods_on_its_sign": "they agree"}], "the_modified_layer": {"about": "All in r²SCAN+rVV10, as means over each group. For the surface's own atoms, two numbers are the values before and after the modification. Bonds are judged by distance. A back bond joins two of the starting surface's atoms, other than H and terminal groups, and counts as broken once it's 25% longer or another atom has gone into it. ICOHP (more negative for a stronger covalent bond, and not a bond energy) and the bond order ICOBI come from our DFT code's own, still provisional projection, and compare only between bonds of the same elements. Bader's charges are left out where their basins are in doubt. Löwdin's depend on the projection, and show only trends.", "added_atoms": [{"atoms": "1 Cl, bonded to 1 Ga", "height_over_those_Å": 2.12, "Bader_charge_e": -0.64, "Löwdin_charge_e": -0.29, "Cl–Ga": {"length_Å": 2.167, "ICOHP_eV": -6.99, "ICOBI": 0.87}}, {"atoms": "1 H, bonded to 1 N", "height_over_those_Å": 0.98, "Bader_charge_e": 0.38, "Löwdin_charge_e": 0.32, "H–N": {"length_Å": 1.021, "ICOHP_eV": -8.63, "ICOBI": 0.86}}], "lowest_and_highest_added_atom_over_the_starting_top_Å": [0.94, 2.18], "mean_distance_to_the_nearest_like_added_atom_Å": {"Cl": 10.35, "H": 10.35}, "the_surface's_atoms": [{"atoms": "1 Ga, bonded to 1 Cl of the added atoms", "rise_Å": 0.31, "Bader_charge_e": [1.55, 1.69], "change_of_Löwdin_charge_e": -0.07, "back_bonds_an_atom": {"before": 3.0, "kept": 3.0}, "kept_back_bonds": {"to": "N", "length_Å": [1.867, 1.942], "ICOHP_eV": [-6.69, -5.44], "ICOBI": [0.85, 0.638]}}, {"atoms": "1 N, bonded to 1 H of the added atoms", "rise_Å": -0.04, "Bader_charge_e": [-1.59, -1.49], "change_of_Löwdin_charge_e": 0.03, "back_bonds_an_atom": {"before": 3.0, "kept": 3.0}, "kept_back_bonds": {"to": "Ga", "length_Å": [1.858, 1.94], "ICOHP_eV": [-7.04, -5.57], "ICOBI": [0.867, 0.637]}}], "broken_back_bonds_in_the_cell": 0}, "levels_eV": {"about": "The edges are the highest filled and lowest empty levels on the mesh, from the vacuum over the top face. The whole slab's are often states of its untreated back, so the upper half's take only levels with a third or more of their weight above about the starting slab's middle, and can jump by 1 eV or more as a level crosses that share. They are a thin slab's, which may be surface states, and aren't the bulk's ionisation energy or electron affinity.", "edges": {"r²SCAN+rVV10": {"before": {"whole_slab": [-5.87, -3.91], "upper_half": [-5.87, -3.91]}, "after": {"whole_slab": [-6.34, -4.31], "upper_half": [-6.34, -4.31]}}, "HSE06": {"before": {"whole_slab": [-6.27, -3.46], "upper_half": [-6.27, -3.46]}, "after": {"whole_slab": [-6.79, -3.9], "upper_half": [-6.79, -3.9]}}}, "rise_of_the_vacuum_level_over_the_held_atoms'_potential": {"r²SCAN+rVV10": 0.45, "RPBE": 0.47, "rev-vdW-DF2": 0.42, "HSE06": 0.5}}, "other_structures": {"others_that_r²SCAN+rVV10_relaxed_to_within_0.01_to_0.2_eV_a_cell": 0, "some_with_other_sites_or_bonds (which needn't be the next lowest)": [{"r²SCAN+rVV10_energy_above_this_one_eV_a_cell": 1.42, "added_atoms": "1 Cl bonded to 2 Ga; 1 H bonded to 1 N. Broken bonds of the surface's own: 1."}]}, "structure": {"about": "Relaxed in r²SCAN+rVV10, in Cartesian Å, and without its 48 deepest atoms.", "cell": [[10.845, 0.0, 0.0], [-4.937, 9.095, 0.0], [0.0, 0.0, 29.0]], "added": ["Cl 0.70 8.70 13.31", "H 4.36 1.95 12.08"], "others": ["Ga 0.49 9.09 11.19", "N 1.71 0.20 11.13", "N 7.28 3.23 11.13", "N -0.77 4.75 11.13", "N 4.81 7.78 11.13", "N 4.50 1.71 11.09", "N 2.02 6.26 11.08", "Ga -2.37 7.72 10.90", "Ga 8.13 1.64 10.90", "Ga 0.08 3.18 10.88", "Ga 5.67 6.21 10.88", "Ga 2.87 4.70 10.85", "Ga 8.38 4.53 10.34", "Ga -4.93 9.08 10.34", "Ga 3.12 7.59 10.33", "Ga 0.31 6.07 10.33", "Ga 5.63 3.04 10.27", "Ga 2.76 1.48 10.27", "N -3.39 6.25 10.26", "N 9.92 1.70 10.26", "N 7.11 0.19 10.25", "N -0.59 7.79 10.25", "N 4.67 4.72 10.25", "N 1.87 3.20 10.25", "N 8.67 4.00 8.41", "N -4.63 8.55 8.41", "N 5.87 2.47 8.40", "N 3.11 0.97 8.40", "N 3.42 7.04 8.40", "N 0.62 5.51 8.40", "Ga 6.80 0.75 8.38", "Ga -0.90 8.35 8.38", "Ga 9.60 2.29 8.36", "Ga -3.71 6.84 8.36", "Ga 1.54 3.82 8.34", "Ga 4.34 5.34 8.34", "Ga -1.08 5.31 7.51", "Ga 4.51 8.34 7.51", "Ga 1.72 6.82 7.51", "Ga 6.98 3.79 7.51", "Ga 1.40 0.75 7.51", "Ga 4.19 2.28 7.50", "N 8.51 0.96 7.48", "N -2.00 7.03 7.48", "N 6.05 5.50 7.48", "N 0.46 2.47 7.48", "N 3.26 3.99 7.48", "N 0.79 8.54 7.47"]}, "beyond_DFT": {"method": "The RPA is exact exchange and the random-phase approximation's correlation on PBEsol's orbitals, in our DFT code, as single points without spin on the r²SCAN+rVV10 structures, and rSE adds renormalised single excitations. The slabs have one shifted k-point, or 2×2 where that needed a large correction, and 10 Å or more of vacuum, and the response a cutoff of 200 eV, with our DFT code's own corrections for the mesh and that cutoff. A 2×2 mesh moved three such energies by at most 2%, and six with large corrections by 1 to 22% (about 0.02 eV at most). 400 eV moved three on Si(100) by about 1%. These values haven't been checked against measurements.", "k_mesh": "1×1", "reaction": "HCl(g) → HCl(surface, split or whole)", "mean_from_the_starting_surface_eV": {"RPA": -2.96, "RPA+rSE": -2.94}}, "run_times": ["r²SCAN+rVV10 relaxation of the starting surface in our DFT code, with other functionals' single points (96 atoms): 776 s on 16 vCPUs (AMD EPYC).", "r²SCAN+rVV10 relaxations of a gas in our DFT code, with other functionals' single points (2 atoms): 291 s on 8 vCPUs (AMD EPYC).", "relaxations with the treatment undone, on the learned potential PET-MAD-S (1.6): 45 s on 16 vCPUs (Intel Xeon).", "HSE06 single points in our DFT code, from r²SCAN+rVV10's states, 2 runs (96 to 98 atoms): 29 to 40 s each on one H100.", "basin hopping on the learned potentials PET-MAD-XS and PET-MAD-S (1.6), 2 runs (98 atoms): 914 to 1,053 s each on 16 vCPUs (AMD EPYC, Intel Xeon).", "r²SCAN+rVV10 relaxations of a coverage's candidates in our DFT code, with other functionals' single points (98 atoms): 773 s on 16 vCPUs (AMD EPYC).", "relaxations with a learned potential, and not DFT, 2 runs (98 atoms): 1 s each on one shared H100.", "a look for atoms to remove, on the learned potential PET-MAD-S (1.6): 1 s on 16 vCPUs (Intel Xeon).", "the RPA on PBEsol's orbitals, in our DFT code, 3 runs (2 to 98 atoms): 12 to 39 s each on one H100."]}